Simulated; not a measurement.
{"material": "amorphous SiO₂/largely crystalline HfO₂ with an oxide layer of 75% Te and 25% La", "family": "dipole layers between amorphous silica and largely crystalline hafnia", "design": {"dopant": "Te", "codopant": "La", "share": 25}, "added_cations_1e14_per_cm2": {"La": 1.81, "Te": 5.44}, "method": "Learned potentials made this structure. NEP89 quenched the two films, and PET-MAD relaxed them, and then, with every mass set to 25 u, melted the middle of the stack at 5000 K, held it at 3200 K for 4.5 ps, cooled it to 1400 K in 9 ps and then to 100 K, and relaxed it. r²SCAN at 500 eV (PAW, Γ point, dipole correction) then relaxed it for up to 12 steps, towards 0.12 eV/Å. Atoms tagged 0 stayed where the potentials put them, and those tagged 2 moved as one body. The undoped stacks' and crystalline oxides' values were calculated beforehand in the DFT code, with the same PAW files. A threshold shift is the vacuum step of a blank, which is the same stack with a layer of HfO₂, less this stack's.", "check_against_measurements": "This method missed its check: for six elements, differences between mean shifts were 0.32 V off, where 0.25 was allowed and predicting no change gives 0.44. That supports a large change's direction, and not its size. The other quantities are unchecked. No measured shift was compared for Te.", "limits": "There is no silicon channel, gate metal or fixed charge, and the layer was put at the interface by hand. The potentials have no explicit long-range electrostatics. PET-MAD's energies favour large dipoles more than r²SCAN's do, so it probably exaggerates differences between layers. The slab's free faces can set its gap. The melt's height is fixed by an assumed volume for each oxide, which the added thickness mostly repeats.", "note": "This is one small glass. Its step scatters from glass to glass by 0.6 to 1.2 V, depending on the layer, so only the mean of many is a prediction. A state's shares are as the DFT code divides it among the atoms, and another division would give other shares.", "zero_of_the_shifts": "The blank only adds HfO₂ to HfO₂, which should shift nothing, yet its vacuum step lies 0.26 ± 0.05 V from that of the stack with no layer, for an unknown cause. So the zero of these shifts is unsure by about that much, and those from the blank were mostly more negative than the measured ones.", "threshold_shift_of_all_cells_V": {"mean": -0.716, "standard_error": 0.081, "cells": 128, "mean_from_the_stack_with_no_layer": -0.451}, "r2SCAN": {"vacuum_step_hafnia_less_silica_eV": -1.456, "slab_gap_eV": 3.823, "highest_filled_state_shares": {"O": 0.79, "Si": 0.0, "Hf": 0.02, "La": 0.01, "Te": 0.18}, "lowest_empty_state_shares": {"O": 0.46, "Si": 0.0, "Hf": 0.05, "La": 0.01, "Te": 0.47}, "threshold_shift_V": -0.543, "largest_force_left_eV_per_angstrom": 0.109, "dopants": {"La": {"effective_coordination_number": 5.84, "oxygen_bond_angstrom": 2.493, "share_of_its_oxygens_on_Si": 0.15, "share_of_its_oxygens_on_Hf": 0.69}, "Te": {"effective_coordination_number": 3.32, "oxygen_bond_angstrom": 1.925, "share_of_its_oxygens_on_Si": 0.1, "share_of_its_oxygens_on_Hf": 0.75}}, "Si_O_Si_bridges": 45, "oxygens_on_one_Si": 6, "O_O_bonds": 0}, "HSE06_on_that_structure": {"vacuum_step_hafnia_less_silica_eV": -1.519, "slab_gap_eV": 4.688}, "structure_from_the_learned_potentials": {"cell_angstrom": [10.5, 10.5, 30.0], "elements": "O O O O Si O O Si O O O Si O O Si O O Si O O O O O O O O O O Si O Si O Si O O Si O Si O O O O Si O Si O O Si O O Si Si Si O O Si O O O O O Si Si O Si Si O Si Si Si O O O O O O O O O O O Hf Hf O Hf Hf O O O O O O O O O O O O O Hf O Hf O Hf O O O Hf O O O O Hf O O O O O Hf O Hf O Hf Hf Hf Hf Hf Hf Hf Hf O O O Hf Hf O O Hf O O O Hf O Hf La La O Te Te O O O Te O O O O O O Te Te O Te O O O O", "tags": "10111101010011110011001101001001100010001001010101010111000000010100100111211111222121211122212122222212121112221111221211211111212212222222111211111111111111111111111", "positions_angstrom": [[1.3, 1.969, 9.902], [8.316, 8.392, 5.471], [4.75, 4.728, 12.411], [1.972, 0.438, 11.877], [2.481, 1.763, 11.027], [8.596, 4.864, 12.208], [6.318, 6.711, 5.292], [5.065, 1.062, 14.421], [1.421, 1.264, 5.546], [6.27, 0.721, 10.391], [6.534, 1.057, 5.971], [5.37, 5.598, 5.984], [4.369, 9.436, 10.296], [4.362, 5.188, 9.694], [8.684, 9.037, 11.526], [10.281, 2.929, 12.465], [9.181, 1.003, 5.612], [1.27, 0.757, 8.843], [7.847, 10.216, 12.241], [7.868, 2.326, 11.65], [0.269, 9.429, 5.747], [5.67, 9.144, 5.779], [3.667, 7.571, 16.717], [3.223, 7.439, 9.101], [2.613, 5.385, 7.587], [6.617, 5.871, 10.888], [7.86, 4.992, 8.148], [8.038, 2.604, 7.329], [5.031, 5.645, 11.123], [3.978, 0.631, 5.747], [2.709, 4.539, 6.203], [9.105, 6.225, 10.04], [3.537, 8.095, 10.557], [3.137, 3.019, 6.5], [5.168, 0.045, 8.044], [8.206, 8.943, 8.371], [1.16, 9.859, 9.628], [0.126, 0.5, 6.13], [1.202, 4.577, 5.611], [2.591, 0.856, 7.916], [0.885, 10.48, 16.751], [9.595, 8.329, 7.793], [6.825, 8.054, 6.054], [4.42, 7.111, 11.468], [2.78, 1.459, 6.415], [3.837, 1.437, 10.166], [8.992, 4.563, 5.809], [8.125, 6.174, 11.345], [10.44, 6.802, 5.818], [5.943, 1.328, 13.055], [10.389, 5.257, 6.291], [1.235, 9.634, 11.24], [3.793, 6.082, 8.428], [10.255, 9.331, 11.797], [9.402, 3.664, 9.98], [6.948, 1.008, 11.832], [3.939, 5.173, 5.315], [8.042, 10.459, 7.806], [7.034, 8.044, 7.682], [0.086, 0.824, 7.742], [4.993, 6.322, 7.385], [9.786, 8.22, 6.177], [7.77, 4.099, 6.799], [8.248, 8.996, 9.966], [9.235, 4.966, 9.018], [4.888, 0.311, 9.644], [6.305, 4.276, 6.14], [5.329, 0.082, 6.421], [9.026, 3.423, 11.539], [7.97, 1.132, 6.694], [10.423, 5.112, 7.926], [2.193, 8.351, 11.432], [9.906, 6.914, 21.015], [2.042, 3.674, 20.567], [5.773, 7.023, 24.654], [10.056, 5.156, 18.931], [7.534, 5.089, 19.442], [5.025, 10.014, 14.793], [4.596, 7.04, 20.993], [4.749, 8.739, 19.004], [8.536, 1.771, 22.891], [1.816, 8.768, 24.28], [4.402, 0.02, 23.181], [4.651, 10.467, 21.038], [9.649, 3.521, 23.18], [0.843, 5.228, 20.576], [5.814, 5.266, 22.698], [2.143, 3.366, 16.813], [1.018, 7.761, 16.233], [9.9, 0.086, 21.028], [8.215, 7.017, 24.706], [2.963, 0.019, 24.704], [3.287, 5.27, 22.892], [10.272, 1.946, 18.989], [0.522, 7.021, 24.652], [9.87, 8.775, 19.325], [5.773, 3.519, 24.655], [0.565, 8.767, 22.695], [2.964, 3.519, 24.708], [1.815, 5.269, 24.28], [8.214, 0.018, 24.704], [7.068, 8.768, 24.281], [7.413, 8.701, 18.917], [1.816, 1.767, 24.28], [1.999, 6.989, 20.765], [0.564, 5.27, 22.694], [7.783, 0.541, 16.853], [6.012, 8.707, 20.587], [4.592, 5.459, 18.907], [3.286, 1.77, 22.891], [8.538, 8.768, 22.891], [8.535, 5.27, 22.89], [3.378, 7.126, 19.191], [7.226, 10.36, 20.817], [6.172, 7.211, 15.806], [1.949, 0.08, 20.818], [8.214, 3.521, 24.708], [5.814, 1.761, 22.698], [0.923, 8.788, 20.616], [0.563, 1.76, 22.696], [0.829, 1.975, 17.162], [7.707, 2.187, 19.965], [7.066, 1.767, 24.282], [8.628, 6.933, 19.423], [1.003, 1.963, 20.575], [5.839, 5.364, 20.518], [8.757, 3.481, 18.916], [3.444, 3.754, 13.574], [4.401, 3.52, 23.184], [5.948, 1.656, 20.592], [2.964, 7.019, 24.705], [5.814, 8.767, 22.698], [7.116, 7.053, 20.84], [9.652, 0.02, 23.179], [7.066, 5.269, 24.282], [3.286, 8.769, 22.891], [0.523, 3.521, 24.65], [4.401, 7.021, 23.181], [5.774, 0.02, 24.654], [0.522, 0.019, 24.652], [7.03, 3.289, 17.538], [3.376, 0.024, 19.272], [4.3, 4.88, 15.367], [9.652, 7.02, 23.179], [4.174, 3.331, 17.641], [5.913, 9.421, 16.87], [1.645, 4.541, 14.018], [0.008, 3.637, 14.262], [0.378, 6.111, 17.084], [1.78, 6.048, 18.422], [9.24, 6.981, 17.429], [3.707, 1.928, 14.239], [7.656, 2.25, 16.096], [2.264, 1.638, 18.794], [2.661, 3.046, 11.915], [5.686, 1.89, 15.735], [5.11, 3.493, 20.946], [3.523, 10.248, 17.15], [9.954, 3.576, 21.013], [2.217, 9.333, 16.057], [4.503, 6.773, 15.147], [0.532, 2.029, 14.988], [8.684, 10.37, 19.477], [5.009, 1.321, 18.846], [9.488, 3.033, 16.974], [8.313, 7.571, 12.134], [2.186, 8.822, 18.993]]}, "structure_after_r2SCAN": {"cell_angstrom": [10.5, 10.5, 30.0], "elements": "O O O O Si O O Si O O O Si O O Si O O Si O O O O O O O O O O Si O Si O Si O O Si O Si O O O O Si O Si O O Si O O Si Si Si O O Si O O O O O Si Si O Si Si O Si Si Si O O O O O O O O O O O Hf Hf O Hf Hf O O O O O O O O O O O O O Hf O Hf O Hf O O O Hf O O O O Hf O O O O O Hf O Hf O Hf Hf Hf Hf Hf Hf Hf Hf O O O Hf Hf O O Hf O O O Hf O Hf La La O Te Te O O O Te O O O O O O Te Te O Te O O O O", "tags": "10111101010011110011001101001001100010001001010101010111000000010100100111211111222121211122212122222212121112221111221211211111212212222222111211111111111111111111111", "positions_angstrom": [[1.337, 1.943, 9.933], [8.316, 8.392, 5.471], [4.889, 4.59, 12.337], [1.921, 0.376, 11.902], [2.505, 1.669, 11.063], [8.54, 4.783, 12.174], [6.318, 6.711, 5.292], [5.335, 1.032, 14.341], [1.421, 1.264, 5.546], [6.348, 0.738, 10.333], [6.534, 1.057, 5.971], [5.37, 5.598, 5.984], [4.547, 9.328, 10.332], [4.35, 5.141, 9.662], [8.678, 8.95, 11.523], [10.499, 3.112, 12.332], [9.181, 1.003, 5.612], [1.27, 0.757, 8.843], [7.837, 10.122, 12.241], [8.149, 2.16, 11.621], [0.269, 9.429, 5.747], [5.67, 9.144, 5.779], [4.149, 7.357, 16.529], [3.261, 7.439, 9.113], [2.613, 5.385, 7.587], [6.622, 5.865, 10.803], [7.86, 4.992, 8.148], [8.038, 2.604, 7.329], [5.054, 5.566, 11.078], [3.978, 0.631, 5.747], [2.709, 4.539, 6.203], [9.133, 6.202, 10.062], [3.606, 8.051, 10.58], [3.137, 3.019, 6.5], [5.168, 0.045, 8.044], [8.206, 8.943, 8.371], [1.152, 9.85, 9.617], [0.126, 0.5, 6.13], [1.202, 4.577, 5.611], [2.591, 0.856, 7.916], [1.422, 10.529, 16.345], [9.595, 8.329, 7.793], [6.825, 8.054, 6.054], [4.405, 6.997, 11.492], [2.78, 1.459, 6.415], [3.838, 1.281, 10.2], [8.992, 4.563, 5.809], [8.111, 6.117, 11.329], [10.44, 6.802, 5.818], [6.056, 1.435, 12.924], [10.389, 5.257, 6.291], [1.232, 9.576, 11.217], [3.793, 6.082, 8.428], [10.258, 9.22, 11.763], [9.425, 3.643, 9.925], [7.068, 0.973, 11.761], [3.939, 5.173, 5.315], [8.042, 10.459, 7.806], [7.034, 8.044, 7.682], [0.086, 0.824, 7.742], [4.993, 6.322, 7.385], [9.786, 8.22, 6.177], [7.77, 4.099, 6.799], [8.24, 8.946, 9.966], [9.235, 4.966, 9.018], [4.952, 0.24, 9.658], [6.305, 4.276, 6.14], [5.329, 0.082, 6.421], [9.13, 3.408, 11.493], [7.97, 1.132, 6.694], [10.423, 5.112, 7.926], [2.244, 8.337, 11.41], [10.474, 6.83, 20.728], [2.617, 3.614, 20.242], [6.358, 6.959, 24.366], [10.584, 5.089, 18.64], [8.072, 5.026, 19.184], [5.424, 9.961, 14.592], [5.166, 6.99, 20.707], [5.305, 8.671, 18.708], [9.12, 1.707, 22.604], [2.4, 8.704, 23.992], [4.987, -0.044, 22.893], [5.22, 10.387, 20.757], [10.234, 3.457, 22.893], [1.416, 5.177, 20.281], [6.399, 5.202, 22.41], [2.571, 3.434, 16.583], [1.465, 7.856, 16.267], [10.459, 0.036, 20.715], [8.8, 6.953, 24.418], [3.548, -0.045, 24.417], [3.871, 5.206, 22.605], [10.834, 1.959, 18.678], [1.107, 6.957, 24.364], [10.412, 8.685, 19.064], [6.358, 3.455, 24.368], [1.15, 8.703, 22.407], [3.548, 3.455, 24.42], [2.4, 5.205, 23.992], [8.799, -0.046, 24.416], [7.652, 8.704, 23.994], [7.966, 8.648, 18.636], [2.4, 1.703, 23.992], [2.576, 6.93, 20.521], [1.148, 5.206, 22.406], [8.213, 0.49, 16.522], [6.562, 8.65, 20.299], [5.134, 5.39, 18.649], [3.871, 1.706, 22.604], [9.122, 8.704, 22.603], [9.12, 5.206, 22.602], [3.933, 7.06, 18.903], [7.804, 10.292, 20.514], [6.647, 7.058, 15.565], [2.503, 0.039, 20.532], [8.799, 3.457, 24.42], [6.398, 1.697, 22.41], [1.489, 8.717, 20.342], [1.148, 1.696, 22.408], [1.315, 1.992, 16.833], [8.265, 2.131, 19.713], [7.651, 1.703, 23.994], [9.164, 6.856, 19.161], [1.553, 1.919, 20.271], [6.386, 5.302, 20.244], [9.257, 3.419, 18.628], [3.654, 3.643, 13.588], [4.985, 3.456, 22.896], [6.506, 1.588, 20.308], [3.548, 6.955, 24.418], [6.399, 8.703, 22.41], [7.674, 6.999, 20.564], [10.237, -0.044, 22.891], [7.651, 5.205, 23.994], [3.871, 8.705, 22.603], [1.108, 3.457, 24.362], [4.986, 6.957, 22.893], [6.358, -0.044, 24.366], [1.107, -0.045, 24.364], [7.478, 3.216, 17.325], [3.912, -0.039, 18.993], [4.76, 4.728, 15.228], [10.237, 6.956, 22.891], [4.627, 3.27, 17.488], [6.448, 9.291, 16.574], [1.948, 4.701, 13.852], [0.307, 3.811, 14.095], [0.895, 6.081, 16.859], [2.264, 6.005, 18.231], [9.712, 6.88, 17.157], [3.918, 1.815, 14.324], [8.035, 2.213, 15.839], [2.809, 1.565, 18.456], [2.792, 2.902, 11.99], [6.068, 1.842, 15.598], [5.668, 3.422, 20.651], [4.011, 10.095, 16.886], [10.538, 3.518, 20.733], [2.689, 9.281, 15.782], [4.963, 6.607, 14.969], [0.972, 2.213, 14.693], [9.244, 10.277, 19.176], [5.544, 1.24, 18.582], [9.905, 2.963, 16.676], [8.287, 7.498, 12.152], [2.739, 8.759, 18.748]]}, "run_times": ["melt and quench of 2 cells with the learned potential PET-MAD, 64 runs (167 atoms): 2,096 to 5,328 s each on 4 vCPUs (AMD EPYC, Intel Xeon).", "r²SCAN relaxation, 128 runs (167 atoms): 142 to 1,165 s each on 16 vCPUs (AMD EPYC, Intel Xeon).", "HSE06 single point, 4 runs (167 atoms): 651 to 1,505 s each on 16 vCPUs (AMD EPYC, Intel Xeon)."]}